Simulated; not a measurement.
{"film": "amorphous In–Ga oxide (In:Ga = 1:1)", "defect": "one H in an oxygen vacancy", "method": "Plane-wave PAW DFT in VASP 6.6.1, with the potentials In_d, Ga_d_GW, Zn, O and H, at 450 eV, in a periodic amorphous cell of about 72 metal atoms, made self-consistent at the one k-point (¼, ¼, ¼). Each run begins with a rough one in PBEsol, which in a charged cell gives a BRMIX warning, as it starts from neutral atoms. Every run is a single point at a structure that r²SCAN relaxed in our DFT code, in a cell that a learned potential had quenched. A defect's structure is a minimum from a search about one site. It needn't be the lowest there, nor its charge the stable one. The cell has one defect for about 100 O, and a uniform background cancels any charge. Its O are matched to the perfect film's by the least movement, which also names any vacant site, and a distance from the defect is from the nearest of that site and its H. r²SCAN and LAK are meta-GGAs, and HSE06 is a screened hybrid. A quadrupole coupling, as NMR sees it, is C_Q = eQV_zz/h, where V_zz is the largest principal value in size of the electric field gradient at the nucleus, with the atoms at rest and no spin. η is that tensor's asymmetry, from 0 to 1, and near 1 the sign of C_Q means little. Q is 2.85783 for ²H, −25.58 for ¹⁷O, 772 for ¹¹⁵In, 107 for ⁷¹Ga and 122 for ⁶⁷Zn, in mb (Pyykkö, Mol. Phys. 116, 1328, 2018), the last good to 8%. The cores are frozen, so their polarisation is left out. The atoms described are any H, any hydroxyl's O, the nearest metal to any H on metal and, where electrons are trapped, the nearby metal or pair of metals whose spheres gain most s electrons in r²SCAN. Beside an H, those must also match the metals that hold the electrons in our DFT code. If that leaves no O or no metal, the most changed one is added, which is that within 4 Å whose 1s level the defect moves most, up or down. In, Ga and Zn count as bonded to O within 2.65, 2.35 and 2.5 Å, and to H within 2.45, 2.2 and 2.25, and H to O within 1.3.", "film's_making": "The film is modelled by 8 cubic, periodic and stoichiometric cells of 180 atoms, with no surface and no hydrogen of their own. A learned potential cooled each from a melt, at 10 K/ps from 1,900 to 700 K, at no pressure. r²SCAN relaxed the cells to zero pressure, though a cube keeps a shear stress of about 1 GPa, and aged them: it put a vacancy (neutral, and +2) or a proton at each O, or a hydride beside each metal atom, relaxed, undid that and relaxed again, and kept any form that was over 0.04 eV lower with no O–O or metal–metal bond. A wider search can still find lower ones. A sputtered or ALD film isn't made so, and its structure may differ.", "known_errors": "Against PySCF's r²SCAN with all electrons in 11 small molecules, the gradients at In, Ga and Zn were on average 10 to 12% too small with the usual potentials, and 2 to 4% with semicore ones, which free the next s and p shells. With either they were about 4% too small at O, and 3% too large at H. In four cells of amorphous InGaZnO₄, semicore potentials raised In's by 10%, Ga's by 9% and Zn's by 4%. No value here is corrected for that. In five defects' cells with the usual potentials, a cutoff of 600 eV or four k-points moved an element's in r²SCAN by under 1% on average. No larger cell was tried, and no second code has repeated a film.", "lab_check": "Against seven measured couplings of Zn, Ga and O in crystalline oxides and hydroxides, r²SCAN's median miss was 20%, which misses our bar of 15%, LAK's 20% and HSE06's 18%. r²SCAN's were 20 to 26% too small at three Ga, 43% at the one Zn, and up to 17% too large at three O. With semicore potentials, which we tried afterwards, its median miss was 18%. We found none at In or H, or in a film.", "series": "Quadrupole couplings: single H atoms in oxygen vacancies in amorphous In–Ga oxide (In:Ga = 1:1)", "cell": {"name": "cell 3, site 88, from a later search", "atoms_with_no_defect": "In36 Ga36 O108", "side_Å": 13.2, "film's_density_g/cm³": 6.02}, "charge": "−1", "hydrogen_is": "H on metal", "metals_about_the_vacant_site_in_the_perfect_film": "In4", "atoms_within_4_Å_of_the_defect_or_described_below,_by_their_numbers_in_this_cell,_xyz_in_Å": "the vacant site: 0.30 1.26 0.12; H 179: 0.00 0.00 0.00; In 30: -1.83 0.36 0.08; In 14: 0.94 -0.06 -1.73; In 8: 0.41 3.17 -0.57; In 2: 1.69 1.75 1.56; O 137: -1.78 2.38 -0.75; O 93: -0.99 0.00 -2.45; O 175: -1.94 -1.17 1.54; O 163: -0.05 2.45 2.67; O 73: 2.72 1.05 -1.40; O 75: 0.60 2.22 -2.64; O 89: 2.11 -1.72 -1.17; O 106: 1.25 -2.23 1.69; O 127: 3.09 0.11 1.21; O 84: -0.97 -3.24 -0.22; In 29: 1.13 -3.33 -0.18; O 172: -2.95 1.54 1.57; O 128: -3.37 -0.38 -1.13; O 149: 0.20 4.82 0.93; O 162: 3.30 3.26 0.93; In 34: -1.69 1.41 3.39; Ga 60: -2.38 -2.84 0.97; Ga 50: -0.45 4.25 2.53; O 178: -0.29 -0.08 3.94; Ga 57: 3.92 -0.22 -0.73", "about_this_form": ["In r²SCAN this form's highest filled level lies over the conduction edge or within 0.3 eV of it, so in a larger cell the band may take its electrons.", "Its H is bonded as at charge +1, and metals nearby trap the two further electrons. Except in Ga-rich films with no In, such forms nearly always lie over their site's form at +1 in HSE06, even with the Fermi level at the conduction edge."], "nuclei": [{"nucleus": "²H of atom 179", "is": "an H on metal", "neighbours_(and_how_many_O_each_metal_has)": "In at 1.86 Å (4 O), In at 1.97 Å (5 O); nearest O at 2.64 and 2.74 Å", "C_Q_MHz": {"r²SCAN": 0.047, "LAK": 0.049, "HSE06": 0.049}, "η": {"r²SCAN": 0.45, "LAK": 0.45, "HSE06": 0.45}}, {"nucleus": "¹⁷O of atom 128", "is": "the most changed O within 4 Å", "neighbours_(and_how_many_O_each_metal_has)": "Ga at 1.84 Å (4 O), In at 2.09 Å (4 O), In at 2.15 Å (6 O)", "from_the_defect_Å": 3.58, "in_the_perfect_film": "Ga at 1.87 Å (4 O), In at 2.22 Å (6 O), In at 2.22 Å (6 O), In at 2.26 Å (6 O)", "moved_from_there_Å": 0.39, "in_the_perfect_film_in_r²SCAN": {"C_Q_MHz": -2.27, "η": 0.13}, "C_Q_MHz": {"r²SCAN": 4.18, "LAK": 3.83, "HSE06": 4.45}, "η": {"r²SCAN": 0.41, "LAK": 0.42, "HSE06": 0.4}}, {"nucleus": "¹¹⁵In of atom 30", "is": "the nearest metal to an H on metal", "neighbours": "O at 2.09, 2.12, 2.19 and 2.21 Å; H at 1.86 Å; nearest metal In at 3.33 Å", "from_the_defect_Å": 1.86, "in_the_perfect_film": "O at 2.09, 2.14, 2.22, 2.22, 2.26 and 2.27 Å; nearest metal In at 3.26 Å", "moved_from_there_Å": 0.06, "in_the_perfect_film_in_r²SCAN": {"C_Q_MHz": 188, "η": 0.38}, "C_Q_MHz": {"r²SCAN": 183, "LAK": 182, "HSE06": 189}, "η": {"r²SCAN": 0.38, "LAK": 0.37, "HSE06": 0.36}}, {"nucleus": "¹¹⁵In of atom 8", "is": "a metal with a share of the trapped electrons", "neighbours": "O at 2.08, 2.23, 2.29 and 2.34 Å; nearest metal In at 2.87 Å", "from_the_defect_Å": 2.04, "in_the_perfect_film": "O at 2.05, 2.15, 2.17, 2.18 and 2.19 Å; nearest metal Ga at 3.01 Å", "moved_from_there_Å": 0.6, "s_electrons_gained_in_r²SCAN": 0.15, "in_the_perfect_film_in_r²SCAN": {"C_Q_MHz": 260, "η": 0.88}, "C_Q_MHz": {"r²SCAN": -376, "LAK": -390, "HSE06": -404}, "η": {"r²SCAN": 0.78, "LAK": 0.73, "HSE06": 0.76}}, {"nucleus": "¹¹⁵In of atom 2", "is": "a metal with a share of the trapped electrons", "neighbours": "O at 2.17, 2.18, 2.19 and 2.30 Å; nearest metal In at 2.87 Å", "from_the_defect_Å": 2.07, "in_the_perfect_film": "O at 2.10, 2.12, 2.13, 2.14 and 2.29 Å; nearest metal In at 3.38 Å", "moved_from_there_Å": 0.32, "s_electrons_gained_in_r²SCAN": 0.12, "in_the_perfect_film_in_r²SCAN": {"C_Q_MHz": 404, "η": 0.2}, "C_Q_MHz": {"r²SCAN": 345, "LAK": 347, "HSE06": 365}, "η": {"r²SCAN": 0.57, "LAK": 0.62, "HSE06": 0.59}}], "other_atoms_within_4_Å": {"columns": "the atom (and its neighbours), its distance from the defect in Å, C_Q in MHz in the perfect film in r²SCAN, the same here in r²SCAN, LAK and HSE06, and η here in r²SCAN", "rows": ["In 14 (5 O and 1 H, was 6 O) 1.97 -235 -251 -248 -266 0.61", "O 137 (In4) 2.52 -2.35 -3.21 -3.06 -3.29 0.41", "O 93 (In3) 2.64 4.32 3.00 2.68 3.23 0.82", "O 175 (In2Ga) 2.74 5.94 5.71 5.31 5.94 0.15", "O 163 (In2Ga) 2.84 5.31 5.01 4.66 5.25 0.09", "O 73 (In2Ga, was In2Ga2) 2.87 2.56 2.66 2.48 2.88 0.24", "O 75 (In4Ga) 2.93 -1.85 1.84 1.77 1.87 0.97", "O 89 (In3, was In3Ga) 2.96 1.87 1.98 1.72 2.18 0.63", "O 106 (In2Ga) 3.06 4.66 4.83 4.53 5.01 0.72", "O 127 (In3Ga) 3.21 3.19 3.14 2.94 3.25 0.25", "O 84 (InGa2) 3.39 6.08 5.28 4.87 5.53 0.63", "In 29 (5 O) 3.52 206 160 158 171 0.83", "O 172 (In4) 3.56 2.46 2.14 2.03 2.21 0.28", "O 149 (InGa2) 3.65 4.37 3.60 3.29 3.73 0.58", "O 162 (InGa2) 3.70 5.42 4.95 4.68 5.20 0.35", "In 34 (5 O) 3.83 -148 -160 -160 -172 0.55", "Ga 60 (4 O) 3.83 -21.3 -23.1 -23.1 -24.2 0.45", "Ga 50 (4 O) 3.91 -12.2 -9.4 -9.3 -9.7 0.43", "O 178 (In3) 3.95 4.19 5.03 4.59 5.33 0.73", "Ga 57 (5 O, was 6 O) 3.99 23.3 29.1 29.4 29.8 0.52"]}, "run_times": ["r²SCAN ground state, with core levels and field gradients, in VASP, 2 runs (180 atoms): 501 to 636 s each on 16 vCPUs (AMD EPYC, Intel Xeon).", "LAK ground state, with core levels and field gradients, in VASP (180 atoms): 1,010 s on 16 vCPUs (AMD EPYC).", "HSE06 ground state, with core levels and field gradients, in VASP (180 atoms): 3,434 s on 16 vCPUs (AMD EPYC)."]}